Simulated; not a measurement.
{"formula": "Cs3Ag2ScF9", "space_group": "P-3m1", "property": "magnetic ground state among collinear orders", "method": {"name": "r²SCAN", "program": "dft", "known_error": "On oxides and halides that come out as metals without a U in our tests, it told rightly whether a magnet has a net moment or is an antiferromagnet in 25 of 44, and gave moments to 32 of 38 that have no magnetic order. Its competing phases and elements may have used any of our builds. Put on one zero, their energies agreed within 0.13 meV per atom in nine of ten, but about one magnetic run in fifty ended in another state."}, "notes": ["The moments are spins alone, and a site's is that within a sphere whose radius is about 0.4 of its atom's shortest bond.", "A label such as F1 counts that element's sites, in the structure's order.", "Without a U, r²SCAN can turn an insulating oxide or halide with moments into a metal.", "r²SCAN can give a metal moments that are too large, or that the real one lacks, and can choose the wrong order."], "caution": "Some of these results are doubtful; see the notes after them.", "values": {"magnetic_order": "ferromagnetic", "kind_of_order_is_decided_in_this_method": false, "net_moment_μB_per_formula_unit": 1.0, "magnetisation_T": 0.044, "site_moments_μB": {"Ag": 0.3, "F1": 0.11}, "spin_polarisation_at_fermi_level_percent": -100, "whole_band_gap_of_the_insulating_spin_eV": 4.2, "list_of_orders": [{"order": "parallel spins", "energy_meV_per_magnetic_atom": 0}, {"order": "spins opposed in none of the Ag–Ag pairs at 4.49 Å and all at 6.27 Å", "energy_meV_per_magnetic_atom": 0.3}, {"order": "spins opposed in 1/6 of the Ag–Ag pairs at 4.49 Å and 1/3 at 6.27 Å", "energy_meV_per_magnetic_atom": 18.8}, {"order": "spins opposed in 1/3 of the Ag–Ag pairs at 4.49 Å and 2/3 at 6.27 Å", "energy_meV_per_magnetic_atom": 33}]}, "structure": {"cell": {"a": 6.294, "c": 7.761}, "sites": [["Cs", "1a", 0, 0, 0], ["Cs", "2d", "1/3", "2/3", 0.3188], ["Ag", "2d", "1/3", "2/3", 0.8296], ["Sc", "1b", 0, 0, 0.5], ["F", "3e", 0.5, 0, 0], ["F", "6i", 0.1525, 0.8475, 0.6493]], "relaxed_in": "r²SCAN", "starting_structure": "a calculated one from the Alexandria database"}, "ground_state": {"method": "r²SCAN", "program": "dft", "energy_above_hull_meV_per_atom": 16}, "notes_on_the_results": {"notes": ["By their coarse meshes of k-points, the list's energies can be several meV off.", "The polarisation is averaged over about 0.1 eV, and is negative since it favours the minority spin.", "The magnetic order is undecided, since the lowest states are too close to rank with confidence. One of them has opposed spins and no net moment, and the values are for another. The pairs that F bridges at over 140° are Ag–F–Ag at 4.49 Å (180°).", "This is the lowest state found from 12 collinear starts. The list's distances and energies, per Ag, are from rougher runs with fewer k-points, on the structure relaxed from parallel spins. With the full k-points, and relaxed only where that promised a gain, the best other state lies 0.7 meV per Ag higher. The list leaves out further states, from +34 up.", "The Ag ions lie on a symmetry axis and, by a rough count from the net moment, may have their d level partly filled. Uniform strains that split it led to no clearly lower state, but no run started from a Jahn–Teller distortion that alternates from ion to ion. So r²SCAN could have missed a gap that needs such a distortion, or an order of the orbitals or charges.", "The ground state's Fermi level lies about 0.2 eV below a gap of about 3.6 eV, with 1 hole between them for every 15 atoms. It is a half-metal, with its gap in the majority spin."]}}